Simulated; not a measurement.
{"formula": "EuRu4Sb12", "space_group": "Im-3", "property": "magnetic moments under pressure", "method": {"name": "r²SCAN, from cells of slightly less and more volume with the shape and atoms relaxed, at 0 K", "program": "dft", "known_error": "In our tests of r²SCAN on three strongly magnetic metals, the net moment's fall with pressure was within 12% of the measured one in two of them, but three times too small in YFe₂, and in 29 crystals whose d ln m/d ln V was 1 or more, another meta-GGA found no magnetic order in half, and typically differed by a factor of two in the rest."}, "notes": ["The values leave out spin–orbit coupling.", "The remaining notes are on the crystal's structure and ground state.", "r²SCAN puts Eu's filled 4f levels too high, which narrows the gap of a compound of divalent Eu or closes it, and its volume can be 5% too small.", "r²SCAN can choose the wrong magnetic order in a metal."], "caution": "The crystal's structure or ground state is in some doubt; see the notes after the results.", "structure": {"cell": {"a": 9.341}, "sites": [["Eu", "2a", 0, 0, 0], ["Ru", "8c", 0.25, 0.25, 0.25], ["Sb", "24g", 0, 0.1581, 0.3421]], "relaxed_in": "r²SCAN", "starting_structure": "a calculated one from the Materials Project"}, "values": {"log_moment_slope_with_log_volume": 0.44, "hydrostatic_bulk_modulus_GPa": 101}, "ground_state": {"method": "r²SCAN", "program": "dft", "energy_above_hull_meV_per_atom": 0, "magnetic_order": "ferromagnetic", "kind_of_order_is_decided_in_this_method": false}, "notes_on_the_results": {"notes": ["With 2% less and more volume (steps of 0.02 in ln V), and the shape and atoms relaxed, in the same magnetic order, the pressure changes by +2.12 and −1.92 GPa, which is a bulk modulus of 101 GPa.", "The integral of the spin density's size, which is 0.45 μB per atom, changes by −0.78% when squeezed and by +0.97% when stretched, so d ln m/d ln V is 0.44. The net moment changes by +0.047 and −0.060 μB per formula unit.", "The remaining notes are on the crystal's structure and ground state.", "The magnetic order is undecided, since the lowest states are too close to rank with confidence."]}, "run_times": {"this_property": ["r²SCAN relaxation in a fixed cell, 3 runs (17 atoms, 6×6×6 k-mesh, spin-polarised, 3 steps): 27 to 36 s each on 16 vCPUs (AMD EPYC), summing to 93 s."]}}